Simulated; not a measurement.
{"film": "amorphous InGaZnO₄ of low density (5.53 g/cm³)", "defect": "an oxygen vacancy", "method": "Plane-wave PAW DFT in VASP 6.6.1, with the potentials In_d, Ga_d_GW, Zn, O and H, at 450 eV, in a periodic amorphous cell of about 72 metal atoms, made self-consistent at the one k-point (¼, ¼, ¼). Each run begins with a rough one in PBEsol, which in a charged cell gives a BRMIX warning, as it starts from neutral atoms. Every run is a single point at a structure that r²SCAN relaxed in our DFT code, in a cell that a learned potential had quenched. A defect's structure is a minimum from a search about one site. It needn't be the lowest there, nor its charge the stable one. The cell has one defect for about 100 O, and a uniform background cancels any charge. Its O are matched to the perfect film's by the least movement, which also names any vacant site, and a distance from the defect is from the nearest of that site and its H. The O K edge is the absorption of X-rays by one O's 1s electron, in the dipole approximation, as the mean of three polarisations. The cell is made self-consistent, without spin, with a whole 1s electron or half of one taken from that O and from the cell, in the meta-GGA r²SCAN or LAK. With that density held, the empty levels are found at four special k-points. A line's energy is its level, plus the cost in total energy of the whole hole in the same functional, plus one constant for each method, which puts crystalline ZnO's highest peak at 537.6 eV, the median of seven published spectra, which span 1.1 eV. Lines are Gaussians, 1 eV wide at half height, and there are no vibrations or excitations of a second electron. Everything is for 528 to 548 eV. The edge is where the cross-section first reaches 0.25 Mb, the mean energy is weighted by it, and a peak is a maximum that stands out by 3% of the highest. An initial-state shift is the depth of r²SCAN's 1s level with no hole, less the mean in the perfect cell. For that, the levels of the half of the atoms that lie furthest from the defect are aligned with the perfect cell's. The O is the hydroxyl's, or at a vacancy the one within 4 Å whose level the vacancy changes most, up or down. It's compared with the O at the same site of the perfect film. A film's spectrum would be the mean over all its O. In, Ga and Zn count as bonded to O within 2.65, 2.35 and 2.5 Å, and to H within 2.45, 2.2 and 2.25, and H to O within 1.3.", "film's_making": "The film is modelled by 8 cubic, periodic and stoichiometric cells of 168 atoms, with no surface and no hydrogen of their own. A learned potential cooled each from a melt, at 10 K/ps from 1,900 to 700 K, in a swollen box that it then released, which left it less dense, with wider voids. r²SCAN relaxed the cells to zero pressure, though a cube keeps a shear stress of about 1 GPa, and aged them: it put a vacancy (neutral, and +2) or a proton at each O, or a hydride beside each metal atom, relaxed, undid that and relaxed again, and kept any form that was over 0.04 eV lower with no O–O or metal–metal bond. A wider search can still find lower ones. A sputtered or ALD film isn't made so, and its structure may differ.", "known_errors": "At three sites in r²SCAN with a whole hole, a 3×3×3 mesh in place of the four k-points changed the cross-section by 1% on average, and moved the edge and peaks by at most 0.1 eV, though a faint peak can come or go. No larger cell was tried, and no second code has repeated a spectrum.", "lab_check": "Six measured peaks of crystalline β-Ga₂O₃, In₂O₃ and Mg(OH)₂ were compared with our nearest ones. On the scale that we had fixed beforehand, from the highest peaks of ZnO and MgO, r²SCAN's with a whole hole were 1.0 eV off on average, or 30% of the peaks' spacing, which misses our bar of 15%. That matched different peaks of MgO, so after seeing the spectra we set the scale here on ZnO alone. On it the miss is 0.5 eV (15%) with a whole hole in either functional, which is no fresh test. Half a hole does as well on the oxides, but gives no separate first peak in the hydroxide. The heights weren't checked, and we found no measured spectrum of a film like these or of a defect.", "series": "O K edges: oxygen vacancies in amorphous InGaZnO₄ of low density (5.53 g/cm³)", "cell": {"name": "cell 5, site 166", "atoms_with_no_defect": "In24 Ga24 Zn24 O96", "side_Å": 13.09, "film's_density_g/cm³": 5.53}, "charge": "0", "metals_about_the_vacant_site_in_the_perfect_film": "GaZn3", "atoms_within_4_Å_of_the_defect_or_described_below,_by_their_numbers_in_this_cell,_xyz_in_Å": "the vacant site: 0.00 0.00 0.00; Zn 57: -0.87 1.47 0.37; Ga 43: 0.59 -0.04 1.72; Zn 59: 0.93 1.20 -1.65; O 120: 2.52 0.49 1.08; O 97: 0.17 -0.09 -2.84; O 145: -1.24 -0.72 2.48; O 79: -2.83 0.95 0.48; O 116: 0.33 1.38 2.91; Zn 69: -2.87 -0.69 1.39; O 157: 1.62 -1.41 2.55; O 163: 2.00 2.66 -0.80; Zn 52: -0.33 -3.12 -1.44; O 141: 0.09 -3.51 0.36; O 136: -1.08 3.37 0.24; O 112: 1.53 -2.64 -1.86; O 110: 2.62 0.38 -2.53; Zn 62: 2.00 -3.14 -0.04; Ga 36: 1.67 -1.29 -3.08; O 144: -2.54 1.32 -2.44; Zn 53: -1.66 -0.27 -3.38; Ga 37: 3.00 2.22 0.69; O 77: -1.62 -2.35 -2.66; Ga 39: 3.33 -1.04 1.80", "about_this_form": ["In r²SCAN this form's highest filled level lies 0.3 to 0.7 eV under the conduction edge. "], "O": "atom 116", "is": "the most changed O within 4 Å", "neighbours_(and_how_many_O_each_metal_has)": "Ga at 1.87 Å (4 O), Zn at 1.89 Å (4 O), In at 2.06 Å (5 O)", "from_the_defect_Å": 3.23, "in_the_perfect_film": "Ga at 1.91 Å (5 O), Zn at 1.97 Å (4 O), Zn at 2.13 Å (4 O), In at 2.15 Å (5 O)", "moved_from_there_Å": 0.47, "initial-state_shift_in_r²SCAN_eV": -0.45, "of_which_the_change_from_the_perfect_film_eV": -0.77, "absorption_in_the_perfect_film": {"cross-section_in_Mb_at_every_0.5_eV_from_528_eV": {"r²SCAN, whole hole": "0.00 0.00 0.00 0.00 0.00 0.00 0.02 0.08 0.18 0.30 0.48 0.73 0.97 1.11 1.19 1.16 1.03 0.98 0.93 0.81 0.65 0.58 0.60 0.56 0.50 0.49 0.47 0.42 0.37 0.36 0.35 0.32 0.27 0.25 0.26 0.29 0.33 0.38 0.41 0.40 0.41", "r²SCAN, half a hole": "0.00 0.00 0.00 0.00 0.00 0.01 0.05 0.12 0.22 0.33 0.49 0.64 0.70 0.87 1.18 1.26 1.15 1.18 1.24 1.12 0.94 0.84 0.78 0.71 0.66 0.65 0.61 0.55 0.51 0.47 0.43 0.36 0.31 0.30 0.31 0.33 0.38 0.42 0.42 0.45 0.49", "LAK, whole hole": "0.00 0.00 0.00 0.00 0.00 0.01 0.04 0.10 0.20 0.32 0.50 0.74 0.95 1.09 1.18 1.13 1.03 0.97 0.88 0.75 0.60 0.55 0.56 0.51 0.47 0.47 0.45 0.40 0.35 0.35 0.35 0.31 0.26 0.24 0.26 0.29 0.33 0.37 0.39 0.39 0.41"}, "peaks_in_eV_(and_Mb)": {"r²SCAN, whole hole": "535.1 (1.20)", "r²SCAN, half a hole": "535.3 (1.27), 536.9 (1.25)", "LAK, whole hole": "535.0 (1.18)"}, "edge_eV": {"r²SCAN, whole hole": 532.31, "r²SCAN, half a hole": 532.16, "LAK, whole hole": 532.24}, "mean_energy_eV": {"r²SCAN, whole hole": 538.43, "r²SCAN, half a hole": 538.71, "LAK, whole hole": 538.38}}, "absorption_with_the_defect": {"cross-section_in_Mb_at_every_0.5_eV_from_528_eV": {"r²SCAN, whole hole": "0.00 0.00 0.00 0.00 0.01 0.06 0.14 0.25 0.42 0.54 0.54 0.52 0.58 0.74 0.86 0.81 0.72 0.74 0.78 0.73 0.74 0.80 0.80 0.72 0.60 0.52 0.48 0.45 0.41 0.39 0.35 0.31 0.31 0.34 0.33 0.33 0.36 0.38 0.40 0.41 0.40", "r²SCAN, half a hole": "0.00 0.00 0.00 0.02 0.06 0.11 0.18 0.31 0.48 0.60 0.62 0.54 0.57 0.74 0.85 0.78 0.70 0.73 0.78 0.83 0.95 1.08 1.06 0.90 0.75 0.67 0.63 0.59 0.55 0.49 0.40 0.38 0.40 0.39 0.37 0.39 0.41 0.44 0.46 0.43 0.41", "LAK, whole hole": "0.00 0.00 0.00 0.00 0.02 0.08 0.17 0.29 0.45 0.52 0.51 0.51 0.62 0.78 0.84 0.74 0.68 0.72 0.74 0.70 0.73 0.78 0.75 0.64 0.54 0.48 0.45 0.43 0.41 0.40 0.35 0.31 0.31 0.34 0.33 0.32 0.36 0.38 0.40 0.41 0.39"}, "peaks_in_eV_(and_Mb)": {"r²SCAN, whole hole": "535.1 (0.87), 536.9 (0.78), 538.7 (0.81)", "r²SCAN, half a hole": "532.8 (0.63), 535.0 (0.85), 538.7 (1.09), 546.9 (0.46)", "LAK, whole hole": "534.9 (0.84), 536.9 (0.74), 538.6 (0.79), 544.6 (0.34)"}, "edge_eV": {"r²SCAN, whole hole": 531.49, "r²SCAN, half a hole": 531.3, "LAK, whole hole": 531.36}, "mean_energy_eV": {"r²SCAN, whole hole": 538.68, "r²SCAN, half a hole": 538.82, "LAK, whole hole": 538.63}}, "change_from_the_perfect_film_eV": {"edge": {"r²SCAN, whole hole": -0.82, "r²SCAN, half a hole": -0.86, "LAK, whole hole": -0.88}, "mean energy": {"r²SCAN, whole hole": 0.26, "r²SCAN, half a hole": 0.11, "LAK, whole hole": 0.25}}, "run_times": ["r²SCAN ground state, with core levels and field gradients, in VASP, 2 runs (167 to 168 atoms): 653 to 702 s each on 16 vCPUs (AMD EPYC, Intel Xeon).", "r²SCAN single point with a core hole, and its absorption at that density, in VASP, 2 runs (167 to 168 atoms): 1,923 to 3,312 s each on 16 vCPUs (AMD EPYC, Intel Xeon).", "r²SCAN single point with half a core hole, and its absorption at that density, in VASP, 2 runs (167 to 168 atoms): 2,318 to 3,538 s each on 16 vCPUs (AMD EPYC).", "LAK single point with a core hole, and its absorption at that density, in VASP, 2 runs (167 to 168 atoms): 2,504 to 2,929 s each on 16 vCPUs (AMD EPYC, Intel Xeon).", "LAK ground state, with core levels and field gradients, in VASP, 2 runs (167 to 168 atoms): 580 to 916 s each on 16 vCPUs (AMD EPYC, Intel Xeon)."]}